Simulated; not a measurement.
{"formula": "Mn2SiO5", "space_group": "Pnnm", "property": "altermagnetism and spin splitting", "method": {"name": "r²SCAN+U (U = 1.7 eV on Mn)", "program": "dft", "known_error": "Its classing of a given order agreed with a second analysis for all 137 antiferromagnets in our tests, so it is as sure as the calculated order and structure."}, "notes": ["These values belong to the calculated collinear order, which may well not be the real one, and another order would have others.", "The remaining notes are on the crystal's structure and ground state.", "In our tests on oxides, the gap in r²SCAN with a U missed measured ones by 0.5 eV on average, and was about as often too wide as too narrow.", "r²SCAN+U can choose the wrong magnetic order, or give one to a crystal that really has none."], "caution": "The crystal's structure or ground state is in some doubt; see the notes after the results.", "values": {"is_altermagnet": false, "largest_spin_moment_within_a_sphere_μB": 3.31, "best_other_order_less_best_altermagnet_meV_per_magnetic_atom": -6.1}, "structure": {"cell": {"a": 8.061, "b": 8.356, "c": 5.78}, "sites": [["Mn", "4e", 0, 0, 0.2463], ["Mn", "4g", 0.3609, 0.1213, 0], ["Si", "4g", 0.257, 0.7505, 0], ["O", "4g", 0.1335, 0.0781, 0], ["O", "4g", 0.3627, 0.5802, 0], ["O", "4g", 0.403, 0.8887, 0], ["O", "8h", 0.1472, 0.7674, 0.2317]], "relaxed_in": "r²SCAN+U (U = 1.7 eV on Mn)", "starting_structure": "a calculated one from the Alexandria database"}, "ground_state": {"method": "r²SCAN+U", "program": "dft", "energy_above_hull_meV_per_atom": 34, "magnetic_order": "antiferromagnetic", "kind_of_order_is_decided_in_this_method": false}, "notes_on_the_results": {"notes": ["In the calculated order, spins are opposed in all of the Mn1–Mn1 pairs at 2.85 Å and in all at 2.93 Å. An element's sites are numbered as they come in the structure. The real crystal's pattern can be another.", "It isn't an altermagnet, since an inversion takes one spin's atoms to the other's, which makes the two spins' bands the same at every k-point. Of the orders that were searched, the best altermagnet lies 6.1 meV per Mn higher. That compares the best order of each sort on the structure and k-points of the search's rougher runs, and so leaves out what each gains by relaxing.", "The remaining notes are on the crystal's structure and ground state.", "The magnetic order is undecided, since the lowest states are too close to rank with confidence.", "The gap depends on the order: in r²SCAN+U and on the same k-points, another state, with a net moment of 2.0 μB per formula unit, has a gap that is 0.29 eV narrower.", "In its magnetic order, a distortion strains the crystal by up to 0.2% and shifts atoms by up to 0.01 Å, which is averaged out in the structure that is given."]}}